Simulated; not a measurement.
{"step": "Co(cyclo[C(CHCH3)CHCHCHCH])* → Co* + cyclo[C(CHCH3)CHCHCHCH]*", "face": "CoAl(110)", "about": "Part of a network of reactions for the thermal atomic layer deposition of CoAl on itself. The slab was cut from the crystal at rev-vdW-DF2's lattice (a = 2.839 Å), and is 6.2 Å thick, with its lowest 50% of atoms held and Al and Co outermost. It's the face that NiAl and RhAl have lowest in rev-vdW-DF2, and its surface energy is 5% above that of CoAl's own lowest, (210), at the middle of the film's range of chemical potentials. In rev-vdW-DF2's tests of this slab with Cl, CO and an adatom, a finer k-mesh than the energies' moved an energy of adsorption by up to 0.02 eV (0.8%), a wider cell (where the site was the same) by 0.006 eV (0.3%), and more held layers by 0.04 eV (1.9%), where the percentages are of those energies' mean size. The clean slab has no moment in rev-vdW-DF2, but r²SCAN+rVV10 has a magnetic state that is 41 meV an atom lower, which isn't used.", "method": "Plane-wave PAW DFT in our DFT code. rev-vdW-DF2 made the structures and vibrations, from starts that learned potentials proposed, and r²SCAN+rVV10, optB88-vdW and RPBE are single points on those structures. optB88-vdW is close kin to rev-vdW-DF2, so their agreement shows little, and RPBE has no dispersion, so it binds large fragments too weakly. A star marks what is adsorbed. Each fragment is alone in its cell on a clean face, where a film that grows is crowded and rough. Energies are electronic, with no zero-point energy unless they say so. The slab is Al32Co32, with its lowest 32 atoms held, in a cell of 0.91 nm² by 22.5 Å, with a dipole correction. Its k-mesh is 2×2 shifted for structures and 3×3 shifted for energies, which are extrapolated from a Gaussian smearing of 0.2 eV. Each energy had a search for lower electronic states. rev-vdW-DF2's also tested for a magnet, and the other methods have spin only where it found one. Wavenumbers are with the slab held still, so by the reduced mass the stretch of a bond to one of its atoms is too low, by up to about half where that atom is much the lighter. Reactants and products are each at their lowest found, and apart, from runs that aren't among those timed here. Atoms count as bonded within 1.22 times the sum of their covalent radii plus 0.1 Å, and hollows of different stacking aren't told apart.", "search": "The learned potential PET-MAD began 64 scans, and refined the lowest, which it also tried at 24 other places. Another learned potential climbed from 32 copies of the lowest tops. A second search began from a low pose of Co(cyclo[C(CHCH3)CHCHCHCH])* that DFT had relaxed. DFT tried 3 of the lowest paths, and a lower one may exist. Moves between sites and conformers are taken to be faster than the step. One calculator jumped between all these structures, which is the likely cause of any warning on its trajectory's energy.", "known_errors": ["Against 15 barriers of small molecules on Ru, Rh, Ir and NiAl, derived from measurements (three are those of functionals that match molecular beams, one of them RPBE), the mean absolute error was 0.41 eV (46% of the mean size) in rev-vdW-DF2, 0.50 (55%) in r²SCAN+rVV10, 0.35 (39%) in optB88-vdW and 0.16 (18%) in RPBE. On average rev-vdW-DF2 put the 7 from the gas 0.56 eV (77%) too low, the 5 splittings on the surface 0.29 eV (31%) too low and the 3 recombinations 0.28 eV (22%) too high. In rev-vdW-DF2, 29 differences between them of over 0.2 eV (0.87 on average) were 58% off, and 86% had the right sign. So rev-vdW-DF2 missed our pass mark (0.2 eV and 25%, with differences under 50% off and 85% right in sign). RPBE met it. Trends between faces are barely tested. No measured case had a halogen, a precursor or a large ligand, or was on Mo or a silicide.", "In all 26 whole reactions that were checked against tabulated enthalpies (of metal halides, carbonyls and RuO₄), all four methods put the way from the gaseous precursor to the film too far uphill, by a mean 1.6 to 1.9 eV a molecule (47% to 57% of the mean size). Their spread doesn't show this error, and how it's shared among the steps is unknown.", "A random 162 steps were searched again on PET-MAD alone, about three times as hard and from another seed. In rev-vdW-DF2 its top was over 0.1 eV lower (about 14% of a typical barrier) in 24, and that much higher in 11. Only 10 of the lower ones were converged saddles that lead to the products, and those were at most 0.5 eV lower.", "As a test of the program alone, VASP made r²SCAN+rVV10 single points on the same structures for 1099 steps of smaller fragments without spin. Its barriers differed from our DFT code's by a mean 0.004 eV (0.6% of their mean size), and by at most 0.03."], "outcome": "The top is a saddle that was converged on DFT's forces, with a negative curvature along its mode. DFT relaxations from its two sides gave the structures before and after it. Those could stop at 0.05 eV/Å, so either may be a shelf and no true minimum.", "top_above_the_reactants_eV": {"rev-vdW-DF2": 0.93, "optB88-vdW": 0.88, "RPBE": 1.03}, "reaction_energy_eV": {"rev-vdW-DF2": 0.5, "optB88-vdW": 0.44, "RPBE": 0.46, "signs": "agree"}, "rates": {"about": "By transition-state theory, at kT/h over the highest in free energy of the top and the two sides, with no tunnelling, diffusion or count of equivalent paths. Where two fragments meet, a constant is per site, and is to be multiplied by both coverages. The adsorbate's atoms vibrate harmonically on a rigid slab, with imaginary modes and those under 50 cm⁻¹ raised to that, which understates the entropy of what is loosely bound.", "°C": [200, 300, 400], "forward": {"rev-vdW-DF2_zero_point_change_to_the_top_eV": -0.04, "rev-vdW-DF2_prefactor_over_the_top_at_300_°C_per_s": "7.6e+12", "log10_rate_constant_per_s": {"rev-vdW-DF2": [3.3, 5.0, 6.2], "r²SCAN+rVV10": [-0.1, 2.2, 3.8], "optB88-vdW": [3.9, 5.5, 6.6], "RPBE": [2.3, 4.2, 5.5], "range": [4.0, 3.3, 2.8], "range_without_RPBE": [4.0, 3.3, 2.8]}}, "backward": {"rev-vdW-DF2_zero_point_change_to_the_top_eV": -0.05, "rev-vdW-DF2_prefactor_over_the_top_at_300_°C_per_s": "1.4e+12", "log10_rate_constant_per_s": {"rev-vdW-DF2": [8.0, 8.7, 9.2], "r²SCAN+rVV10": [7.1, 8.0, 8.6], "optB88-vdW": [8.0, 8.7, 9.2], "RPBE": [6.6, 7.6, 8.3], "range": [1.4, 1.1, 0.9], "range_without_RPBE": [0.9, 0.7, 0.6]}}}, "in_rev-vdW-DF2": {"apart": {"Co(cyclo[C(CHCH3)CHCHCHCH])*": "Co to 2 Al and 2 Co; C to 1 Al; C to 1 Co (×2); C to 1 Al and 1 Co (×2)", "Co*": "Co to 2 Al and 2 Co", "cyclo[C(CHCH3)CHCHCHCH]*": "C to 1 Al; C to 1 Co (×2); C to 1 Al and 1 Co (×2)"}, "along_the_path": {"before": {"eV_against_the_top_on_the_structures_mesh": -0.07, "parting_Co1–C13_Å": 1.99, "bonded": "Co to 2 Al and 2 Co; C to 1 Co (×3); C to 1 Al and 1 Co; C to 1 Al"}, "top": {"eV_against_the_top_on_the_structures_mesh": 0.0, "parting_Co1–C13_Å": 2.36, "bonded": "Co to 2 Al and 2 Co; C to 1 Co (×4); C to 1 Al"}, "after": {"eV_against_the_top_on_the_structures_mesh": -0.16, "parting_Co1–C13_Å": 3.25, "bonded": "Co to 2 Al and 2 Co; C to 1 Co (×3); C to 1 Al and 1 Co"}}, "at_the_top": {"bonds_to_the_slab_Å": {"Co1–Co(s)": [2.18, 2.35], "Co1–Al(s)": [2.4, 2.88], "C6–Co(s)": [2.09], "C8–Co(s)": [2.19], "C9–Co(s)": [2.03], "C11–Co(s)": [2.15], "C15–Al(s)": [2.47]}, "own_bonds_Å": {"C2–C6": 1.51, "C6–C8": 1.43, "C8–C9": 1.48, "C9–C11": 1.45, "Co1–C13": 2.36, "C11–C13": 1.47, "C8–C15": 1.46, "C13–C15": 1.41}, "bader_charge_e": -1.08, "bader_charges_e": {"Co1": -0.24, "C2": 0.03, "C6": -0.12, "C8": -0.13, "C9": -0.2, "C11": -0.18, "C13": -0.14, "C15": -0.2}, "work_function_eV": {"clean": 5.0, "with_it": 3.88}, "d_band_centre_of_the_bonded_atoms_when_clean_eV": -0.72, "moment_of_the_cell_μB": 3.02, "largest_move_of_a_slab_atom_Å": 0.29, "wavenumbers_cm-1": "126i 79 98 111 137 188 195 222 226 262 281 314 406 442 566 585 604 643 744 781 826 839 883 901 913 960 1002 1016 1024 1059 1164 1213 1248 1279 1322 1349 1360 1411 1427 1444 2802 2896 2951 2964 2969 2986 3074 3125", "structure_Å": "Co1 0.00 0.00 1.55; C2 0.70 6.23 2.88; H3 0.94 7.28 2.65; H4 0.53 6.15 3.97; H5 1.59 5.63 2.65; C6 -0.53 5.76 2.14; H7 -1.42 6.35 2.40; C8 -0.82 4.37 2.02; C9 -2.19 3.84 1.83; H10 -3.03 4.42 2.26; C11 -2.13 2.40 1.98; H12 -2.98 1.80 2.31; C13 -0.77 2.06 2.42; H14 -0.53 1.20 3.08; C15 0.02 3.23 2.39; H16 1.06 3.30 2.70; Al(s) -1.55 0.78 -0.10; Al(s) 1.84 -1.58 0.00; Co(s) 1.02 0.74 -0.23; Co(s) -0.61 -1.53 -0.12; Co(s) -0.61 5.36 0.09; Co(s) -2.34 3.08 -0.05; Al(s) 0.25 3.03 -0.06"}}, "doubts": ["Some of these results are doubtful; see the notes after them."], "notes_on_the_results": {"doubts": ["Co(cyclo[C(CHCH3)CHCHCHCH])* has a moment, but r²SCAN+rVV10 would make the whole slab a magnet. So that method ran without spin, and its energy includes rev-vdW-DF2's change with spin, of -0.19 eV.", "Co(cyclo[C(CHCH3)CHCHCHCH])* had the program's warning on its electronic state: unconfirmed state.", "Co* has a moment, but r²SCAN+rVV10 would make the whole slab a magnet. So that method ran without spin, and its energy includes rev-vdW-DF2's change with spin, of -0.68 eV.", "Co* has a moment in RPBE that differs from rev-vdW-DF2's by over 2 μB, so that energy may include the slab's own magnetism.", "Co* had the program's warning on its electronic state: unconfirmed state.", "The top has a moment, but r²SCAN+rVV10 would make the whole slab a magnet. So that method ran without spin, and its energy includes rev-vdW-DF2's change with spin, of -0.41 eV."]}, "run_times": ["a search for a fragment's poses with the learned potential PET-MAD (80 atoms): 1,897 s on 16 vCPUs (Intel Xeon).", "a search for a step's saddles with the learned potential PET-MAD, 2 runs (80 atoms): 2,151 to 2,711 s each on 16 vCPUs (AMD EPYC, Intel Xeon).", "rev-vdW-DF2 search for a saddle and its ends in our DFT code, with the learned potential PET-MAD choosing the steps, 3 runs (80 atoms): 714 to 2,114 s each on 16 vCPUs (AMD EPYC, Intel Xeon).", "rev-vdW-DF2 relaxation of a slab in our DFT code (64 atoms): 17 s on 16 vCPUs (AMD EPYC).", "rev-vdW-DF2 single point on a slab in our DFT code, with a search for lower electronic states, 4 runs (64 to 80 atoms): 11 to 415 s each on 16 vCPUs (AMD EPYC, Intel Xeon).", "r²SCAN+rVV10 single point on a slab in our DFT code, with a search for lower electronic states, 2 runs (64 to 80 atoms): 62 to 84 s each on 16 vCPUs (AMD EPYC).", "optB88-vdW single point on a slab in our DFT code, with a search for lower electronic states, 2 runs (64 to 80 atoms): 23 to 398 s each on 16 vCPUs (AMD EPYC).", "RPBE single point on a slab in our DFT code, with a search for lower electronic states, 2 runs (64 to 80 atoms): 15 to 443 s each on 16 vCPUs (AMD EPYC).", "searches for saddles and their ends with a learned potential, and not DFT (80 atoms): 20 s on one shared H100.", "rev-vdW-DF2 force constants of an adsorbate by finite differences in our DFT code, 3 runs (80 atoms): 630 to 2,075 s each on 16 vCPUs (AMD EPYC, Intel Xeon)."]}